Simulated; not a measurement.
{"step": "SiHCl3* → SiHCl2* + Cl*", "covered_by": "Co*, 6 in the cell, or 5.4 a nm²", "face": "CoSi₂(111)", "about": "Part of a network of reactions for the thermal atomic layer deposition of CoSi2 on itself. The slab was cut from the crystal at rev-vdW-DF2's lattice (a = 5.349 Å), and is 10.7 Å thick, with its lowest 50% of atoms held and Si outermost. In rev-vdW-DF2 it had the lowest surface energy of 18 endings of 9 low-index faces that aren't polar, each in its smallest cell, at chemical potentials midway between those of the film's equilibria with its two neighbouring solids. In rev-vdW-DF2's tests of this slab with Cl, CO and an adatom, a finer k-mesh than the energies' moved an energy of adsorption by up to 0.02 eV (1.6%), a wider cell (where the site was the same) by 0.01 eV (1.2%), and more held layers by 0.09 eV (7.5%), where the percentages are of those energies' mean size.", "method": "Plane-wave PAW DFT in our DFT code. rev-vdW-DF2 made the structures and vibrations, from starts that learned potentials proposed, and r²SCAN+rVV10, optB88-vdW and RPBE are single points on those structures. optB88-vdW is close kin to rev-vdW-DF2, so their agreement shows little. RPBE has no dispersion, so it binds large fragments too weakly, to the slab and to each other. A star marks what is adsorbed. Energies are electronic, with no zero-point energy unless they say so. PET-MAD ran with D3 dispersion. The slab is Co36Si72, with its lowest 54 atoms held, in a cell of 1.12 nm² by 30 Å, with a dipole correction. Its k-mesh is 2×2 shifted for structures and 3×3 shifted for energies, which are extrapolated from a Gaussian smearing of 0.2 eV. Each energy had a search for lower electronic states. rev-vdW-DF2's also tested for a magnet, and the other methods have spin only where it found one. But r²SCAN+rVV10, which favours magnets, was tried with spin on this layer in any case. In a bond or a structure the slab's atoms are marked (s) and the layer's (l), and z is from the slab's highest atom under the layer alone. Atoms count as bonded within 1.22 times the sum of their covalent radii plus 0.1 Å, and hollows of different stacking aren't told apart. Wavenumbers are with the slab held still, so by the reduced mass the stretch of a bond to one of its atoms is too low, by up to about half where that atom is much the lighter. The layer is held still too, so the stretch of a heavy atom's bond to one of its light atoms can be several times too low. The layer serves as the surface. Its atoms stay near their places in the lowest arrangement found in which all touch the slab, and none of the slab's moves by over about 1.8 Å. Each energy is taken against that layer alone. Whatever the equation names is added to the whole layer. Whether such a layer would form, or last at a process's temperature, isn't tested here. Each reactant and product is at its lowest found, in a cell of its own with the whole layer. But SiHCl3* was sought by landing the free molecule, so a lower form may lie behind a barrier. A path may pass through such a form, and the values still count from the given one.", "the_layer_alone_in_rev-vdW-DF2": {"copies_by_their_bonds": {"Co to 3 Co and 4 Si": 6}}, "search": "The learned potential PET-MAD began 18 scans and 40 guesses with the bonds half made, and refined the lowest. DFT tried 3 of its lowest paths, and a lower one may exist. Moves between sites are taken to be faster than the step.", "known_errors": ["Against 15 barriers of small molecules on Ru, Rh, Ir and NiAl, derived from measurements (three are those of functionals that match molecular beams, one of them RPBE), the mean absolute error was 0.41 eV (46% of the mean size) in rev-vdW-DF2, 0.50 (55%) in r²SCAN+rVV10, 0.35 (39%) in optB88-vdW and 0.16 (18%) in RPBE. On average rev-vdW-DF2 put the 7 from the gas 0.56 eV (77%) too low, the 5 splittings on the surface 0.29 eV (31%) too low and the 3 recombinations 0.28 eV (22%) too high. In rev-vdW-DF2, 29 differences between them of over 0.2 eV (0.87 on average) were 58% off, and 86% had the right sign. So rev-vdW-DF2 missed our pass mark (0.2 eV and 25%, with differences under 50% off and 85% right in sign). RPBE met it. Trends between faces are barely tested. No measured case had a halogen, a precursor or a large ligand, or was on Mo or a silicide.", "That check is of clean faces. Among spectators only two values were checked, water's binding among O on Ru and CO's barrier to burning among O on Rh (with 0.44 of a layer, against the measured 0.5), and the mean absolute error was 0.18 eV (20% of the mean size) in rev-vdW-DF2, 0.33 (37%) in r²SCAN+rVV10, 0.18 (21%) in optB88-vdW and 0.27 (30%) in RPBE. These are too few for a pass.", "A lower arrangement may exist. A fragment that is no step's reactant has seldom had such a start.", "Of 161 random states and tops on covered faces, a search twice as long from another seed found one lower by over 0.1 eV for 29 (18%), by 1.12 eV at most, and only a higher one for 25. It found one for 1 of the 2 that had none.", "In 14 random cases with no spin in the narrower cells, VASP's r²SCAN+rVV10 gave the saddles' heights over their two ends within 0.008 eV of this program's on average (1.0% of their mean size), and 0.04 eV at worst."], "outcome": "The top is a saddle that was converged on DFT's forces, with a negative curvature along its mode. DFT relaxations from its two sides gave the structures before and after it. Those could stop at 0.05 eV/Å, so either may be a shelf and no true minimum. It's the highest point of a path of several stages, not all of which DFT followed. ", "top_above_the_reactants_eV": {"covered": {"rev-vdW-DF2": 0.25, "r²SCAN+rVV10": 0.32, "optB88-vdW": 0.28, "RPBE": 0.24, "range": "0.08 eV, 29% of their mean size (0.07 eV without RPBE)"}, "clean": {"rev-vdW-DF2": 1.02, "r²SCAN+rVV10": 1.0, "optB88-vdW": 1.11, "RPBE": 1.32}}, "top_above_the_free_molecule_eV": {"covered": {"rev-vdW-DF2": -0.74, "r²SCAN+rVV10": -0.63, "optB88-vdW": -0.74, "RPBE": 0.42, "range": "1.16 eV, 183% of their mean size (0.11 eV without RPBE)", "signs": "differ, but only by RPBE's"}, "clean": {"rev-vdW-DF2": 0.63, "r²SCAN+rVV10": 0.59, "optB88-vdW": 0.61, "RPBE": 1.54}}, "top_above_the_products_eV": {"covered": {"rev-vdW-DF2": 1.84, "r²SCAN+rVV10": 2.06, "optB88-vdW": 1.65, "RPBE": 1.75, "range": "0.41 eV, 22% of their mean size (0.41 eV without RPBE)"}, "clean": {"rev-vdW-DF2": 1.79, "r²SCAN+rVV10": 1.96, "optB88-vdW": 1.72, "RPBE": 1.68}}, "reaction_energy_eV": {"covered": {"rev-vdW-DF2": -1.59, "r²SCAN+rVV10": -1.74, "optB88-vdW": -1.37, "RPBE": -1.51, "range": "0.37 eV, 24% of their mean size (0.37 eV without RPBE)", "signs": "agree"}, "clean": {"rev-vdW-DF2": -0.77, "r²SCAN+rVV10": -0.96, "optB88-vdW": -0.62, "RPBE": -0.36}}, "rise_of_the_top_from_the_clean_face_eV": {"rev-vdW-DF2": -1.37, "r²SCAN+rVV10": -1.22, "optB88-vdW": -1.34, "RPBE": -1.13, "range": "0.24 eV, 19% of their mean size (0.15 eV without RPBE)", "signs": "agree"}, "rates": {"about": "By transition-state theory, at kT/h over the highest in free energy of the top and the two sides, with no tunnelling, diffusion or count of equivalent paths. Where two fragments meet, a constant is per site, and is to be multiplied by both coverages. The adsorbate's atoms vibrate harmonically on a rigid slab, with imaginary modes and those under 50 cm⁻¹ raised to that, which understates the entropy of what is loosely bound. They leave out the layer's own vibrations and the entropy of its arrangements.", "°C": [200, 300, 400], "forward": {"rev-vdW-DF2_zero_point_change_to_the_top_eV": -0.01, "rev-vdW-DF2_prefactor_over_the_top_at_300_°C_per_s": "3.4e+12", "log10_rate_constant_per_s": {"rev-vdW-DF2": [9.9, 10.4, 10.7], "r²SCAN+rVV10": [9.2, 9.8, 10.2], "optB88-vdW": [9.6, 10.1, 10.5], "RPBE": [10.0, 10.5, 10.8], "range": [0.8, 0.7, 0.6], "range_without_RPBE": [0.7, 0.6, 0.5]}}, "backward": {"rev-vdW-DF2_zero_point_change_to_the_top_eV": 0.04, "rev-vdW-DF2_prefactor_over_the_top_at_300_°C_per_s": "4.6e+12", "log10_rate_constant_per_s": {"rev-vdW-DF2": [-7.4, -3.9, -1.5], "r²SCAN+rVV10": [-9.8, -5.9, -3.1], "optB88-vdW": [-5.4, -2.2, 0.0], "RPBE": [-6.5, -3.1, -0.8], "range": [4.4, 3.7, 3.1], "range_without_RPBE": [4.4, 3.7, 3.1]}}, "from_the_gas": {"about": "Of an ideal gas that is trapped at every collision, and then either leaves or takes this step, on 15 sites a nm².", "collisions_per_site_and_s_at_10_Pa": [6900.0, 6300.0, 5800.0], "log10_chance_per_collision": {"rev-vdW-DF2": [0.0, 0.0, 0.0], "r²SCAN+rVV10": [0.0, -0.1, -0.2], "optB88-vdW": [0.0, 0.0, 0.0], "RPBE": [-9.3, -8.3, -7.6], "range": [9.3, 8.3, 7.6], "range_without_RPBE": [0.0, 0.1, 0.2]}}}, "in_rev-vdW-DF2": {"apart": {"SiHCl3*": "Cl to 1 Co (×3)", "Cl*": "Cl to 2 Co", "SiHCl2*": "Cl to 1 Co (×2); Si to 4 Co and 3 Si; H to 1 Co"}, "along_the_path": {"before": {"eV_against_the_top_on_the_structures_mesh": -0.18, "parting_Si2–Cl4_Å": 2.07, "bonded": "Cl to 1 Co (×3)"}, "top": {"eV_against_the_top_on_the_structures_mesh": 0.0, "parting_Si2–Cl4_Å": 2.09, "bonded": "Cl to 1 Co (×3)"}, "after": {"eV_against_the_top_on_the_structures_mesh": -1.07, "parting_Si2–Cl4_Å": 2.97, "bonded": "Cl to 1 Co (×2); Si to 1 Co and 1 Si; Cl to 1 Co and 1 Si"}}, "at_the_top": {"bonds_to_the_slab_Å": {"Cl1–Co(l)": [2.33], "Cl4–Co(l)": [2.35], "Cl5–Co(l)": [2.34]}, "own_bonds_Å": {"Cl1–Si2": 2.12, "Si2–H3": 1.48, "Si2–Cl4": 2.09, "Si2–Cl5": 2.11}, "bader_charge_e": -0.15, "bader_charges_e": {"Cl1": -0.7, "Si2": 2.59, "H3": -0.61, "Cl4": -0.71, "Cl5": -0.7}, "work_function_eV": {"the_layer_alone": 4.79, "with_it": 4.17}, "wavenumbers_cm-1": "131i 50 58 73 113 135 150 162 180 339 474 501 751 800 2191", "structure_Å": "Cl1 0.00 0.00 2.64; Si2 1.74 1.11 3.08; H3 1.72 1.07 4.57; Cl4 1.83 3.18 2.76; Cl5 3.48 0.01 2.66; Co(l) -0.24 -0.48 0.37; Co(l) 1.76 2.84 0.44; Co(l) 3.59 -0.41 0.35"}}, "notes": ["SiHCl3* is bound differently on the clean face (no bond to the slab), so the two faces' values are of unlike states.", "SiHCl3* is taken as it lands from the gas, with no full bond from its Si to the slab. A form with one may be much lower, and may be the one in which it lands on another face.", "In RPBE the reactant lies above the free molecule at this structure, so barriers and rates from that state mean little there."], "doubts": ["Some of these results are doubtful; see the notes after them."], "notes_on_the_results": {"doubts": ["SiHCl3* has a moment in r²SCAN+rVV10 that differs from rev-vdW-DF2's by over 2 μB, so that energy may include the slab's own magnetism.", "On PET-MAD 49 of 112 starts of SiHCl3* broke up, so it may split as it lands. Its state is only the lowest that stayed whole.", "Cl* has a moment in r²SCAN+rVV10 that differs from rev-vdW-DF2's by over 2 μB, so that energy may include the slab's own magnetism.", "SiHCl2* has a moment in r²SCAN+rVV10 that differs from rev-vdW-DF2's by over 2 μB, so that energy may include the slab's own magnetism.", "The top has a moment in r²SCAN+rVV10 that differs from rev-vdW-DF2's by over 2 μB, so that energy may include the slab's own magnetism.", "The top had the program's warning on its electronic state: lower energy magnetic state.", "The layer alone has a moment in r²SCAN+rVV10 that differs from rev-vdW-DF2's by over 2 μB, so that energy may include the slab's own magnetism."]}, "run_times": ["a search for a fragment's layers with the learned potential PET-MAD (134 atoms): 1,951 s on 16 vCPUs (AMD EPYC).", "anneals by molecular dynamics, and relaxations with a learned potential, and not DFT (114 atoms): 98 s on one shared H100.", "relaxations with a learned potential, and not DFT (114 atoms): 1 s on one shared H100.", "rev-vdW-DF2 relaxation of a slab in our DFT code, 4 runs (114 atoms): 121 to 277 s each on 16 vCPUs (AMD EPYC).", "rev-vdW-DF2 single point on a slab in our DFT code, with a search for lower electronic states, 4 runs (114 to 119 atoms): 42 to 1,185 s each on 16 vCPUs (AMD EPYC, Intel Xeon).", "a search for a fragment's poses with the learned potential PET-MAD (119 atoms): 1,264 s on 16 vCPUs (Intel Xeon).", "a search for a step's saddles with the learned potential PET-MAD (119 atoms): 3,683 s on 16 vCPUs (AMD EPYC).", "rev-vdW-DF2 search for a saddle and its ends in our DFT code, with the learned potential PET-MAD choosing the steps (119 atoms): 1,068 s on 16 vCPUs (AMD EPYC).", "r²SCAN+rVV10 single point on a slab in our DFT code, with a search for lower electronic states, 2 runs (114 to 119 atoms): 181 to 297 s each on 16 vCPUs (AMD EPYC, Intel Xeon).", "optB88-vdW single point on a slab in our DFT code, with a search for lower electronic states, 2 runs (114 to 119 atoms): 91 to 183 s each on 16 vCPUs (Intel Xeon).", "RPBE single point on a slab in our DFT code, with a search for lower electronic states, 2 runs (114 to 119 atoms): 46 to 132 s each on 16 vCPUs (AMD EPYC, Intel Xeon).", "r²SCAN+rVV10 single point on a slab in our DFT code, with a search for lower electronic states, 2 runs (114 to 119 atoms): 613 to 721 s each on 32 vCPUs (AMD EPYC, Intel Xeon).", "rev-vdW-DF2 force constants of an adsorbate by finite differences in our DFT code (119 atoms): 550 s on 16 vCPUs (AMD EPYC)."]}